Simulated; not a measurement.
{"formula": "Ba3MgSi2", "space_group": "Ibam", "property": "elastic stiffness", "method": {"name": "r²SCAN, from the stresses under strains of about 1% with the atoms relaxed, at 0 K", "program": "dft", "known_error": "In our tests of r²SCAN on semiconductors and insulators without moments, the bulk modulus was typically 6% from the measured one (167 crystals), and the shear modulus 4%, mostly too high (57). The strained cells have tetrahedra with Blöchl's correction."}, "notes": ["The constants are the independent ones, in Voigt's notation, with x along a and y in the plane of a and b.", "The first three moduli are a polycrystal's, as Hill's means of Reuss's and Voigt's bounds, and they give the sound speeds and the Debye temperature. The hydrostatic bulk modulus is a single crystal's, in the limit of zero pressure. The minimum conductivity is Cahill's estimate of what vibrations alone would carry in the same solid fully disordered, at high temperature, and isn't the crystal's.", "An elastically stable crystal can still have unstable vibrations."], "caution": "The crystal's structure or ground state is in some doubt; see the notes after the results.", "values": {"bulk_modulus_GPa": 26.5, "shear_modulus_GPa": 15.8, "young_modulus_GPa": 39.5, "poisson_ratio": 0.25, "elastically_stable": true, "elastic_constants_GPa": {"C11": 41.1, "C12": 22.3, "C13": 8.4, "C22": 46.6, "C23": 23.1, "C33": 48.6, "C44": 14.3, "C55": 20.6, "C66": 20.9}, "density_g_per_cm3": 3.92, "hydrostatic_bulk_modulus_GPa": 25.9, "bulk_modulus_bounds_GPa": [25.9, 27.1], "shear_modulus_bounds_GPa": [14.9, 16.7], "universal_anisotropy_index": 0.62, "bulk_over_shear_modulus": 1.68, "young_moduli_along_x_y_z_GPa": [30.2, 27.2, 36.9], "linear_compressibilities_along_x_y_z_per_TPa": [18.4, 5.25, 14.9], "longitudinal_sound_speed_km_per_s": 3.48, "transverse_sound_speed_km_per_s": 2.01, "mean_sound_speed_km_per_s": 2.23, "debye_temperature_K": 203, "minimum_lattice_thermal_conductivity_W_per_m_K": 0.39}, "structure": {"cell": {"a": 7.806, "b": 15.335, "c": 6.966}, "sites": [["Ba", "4a", 0, 0, 0.25], ["Ba", "8j", 0.1877, 0.3197, 0], ["Mg", "4b", 0.5, 0, 0.25], ["Si", "8j", 0.207, 0.6067, 0]], "relaxed_in": "r²SCAN", "starting_structure": "a calculated one from the Alexandria database"}, "ground_state": {"method": "r²SCAN", "program": "dft", "energy_above_hull_meV_per_atom": 77, "magnetic_order": "none"}, "notes_on_the_results": {"notes": ["The remaining notes are on the crystal's structure and ground state.", "In r²SCAN, a gap as narrow as this crystal's is often half the real one, or less."]}, "run_times": {"this_property": ["r²SCAN relaxation in a fixed cell for the elastic constants, 6 runs (12 atoms, 10×10×10 k-mesh): from 43 s to 68 s (both of those: 4 steps) on 16 vCPUs (AMD EPYC), summing to 5.6 min."]}}